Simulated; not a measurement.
{"formula": "CsBi3Se5", "space_group": "Pnma", "property": "relaxed structure and ground state", "method": {"name": "MS2", "program": "VASP 6.6.1", "in_general": "The crystal is relaxed with density functional theory in VASP, a plane-wave PAW code, using MS2, a meta-GGA functional, with spin. DFT starts from a learned potential's guess (PET-MAD or PET-OMat) where that lies near the starting structure, and from the starting structure too where the guess goes far. A few collinear magnetic orders are tried wherever a moment survives, and the relaxation keeps the starting symmetry unless such an order lowers it. All this is at 0 K, for perfectly ordered crystals, without zero-point energy, spin–orbit coupling, a Hubbard U or long-range dispersion forces. VASP gives the energies, forces and stresses, and our own optimiser moves the atoms and the cell, with the stress corrected for the finite cutoff. In our tests, runs on one structure settled in states up to 0.17 eV per atom apart, and volumes were up to 8% too small.", "caveats": ["Spin–orbit coupling, which is left out, may narrow or close this gap. In our tests on 266 insulators with bismuth, pooled over methods from PBE and r²SCAN to hybrids and G₀W₀, it took 0.45 eV off the gap in the median, and up to 1.7."]}, "structure": {"cell": {"a": 22.977, "b": 4.158, "c": 12.396}, "sites": [["Cs", "4c", 0.2132, 0.25, 0.0096], ["Bi", "4c", 0.0239, 0.25, 0.1359], ["Bi", "4c", 0.1203, 0.25, 0.6954], ["Bi", "4c", 0.4272, 0.25, 0.9073], ["Se", "4c", 0.0621, 0.25, 0.9157], ["Se", "4c", 0.1525, 0.25, 0.4727], ["Se", "4c", 0.3049, 0.25, 0.2509], ["Se", "4c", 0.3906, 0.25, 0.6936], ["Se", "4c", 0.4806, 0.25, 0.1389]], "relaxed_in": "MS2", "starting_structure": "a measured one from the Crystallography Open Database", "before_relaxation": {"space_group": "Pnma", "cell": {"a": 22.74, "b": 4.171, "c": 12.472}, "sites": [["Cs", "4c", 0.212, 0.25, 0.0115], ["Bi", "4c", 0.0238, 0.25, 0.1366], ["Bi", "4c", 0.1237, 0.25, 0.6937], ["Bi", "4c", 0.4255, 0.25, 0.9062], ["Se", "4c", 0.0633, 0.25, 0.9154], ["Se", "4c", 0.1561, 0.25, 0.4714], ["Se", "4c", 0.3011, 0.25, 0.2526], ["Se", "4c", 0.388, 0.25, 0.6942], ["Se", "4c", 0.4808, 0.25, 0.139]]}}, "values": {"volume_Å3_per_atom": 32.9, "density_g_per_cm3": 6.48, "formation_energy_eV_per_atom": -0.595, "band_gap_eV": 1.12, "least_direct_gap_eV": 1.27, "magnetic_order": "none"}, "measured": ["Measured at an unlisted temperature: a = 22.740 Å, b = 4.171 Å and c = 12.472 Å (Kim et al., Chemical Communications, 2006; COD 7100873). The relaxed volume is 0.1% larger. In the measured cell, the relaxed fractional coordinates put every atom within 0.09 Å of its measured place."], "notes_on_the_results": {"notes": ["Relaxed CsBi₃Se₅: space group Pnma, 36 atoms in the primitive cell, 32.90 Å³ per atom, 6.48 g/cm³", "Neighbours: Cs has 8 Se at 3.66 to 3.90 Å. Bi1 and Bi3 have 6 Se at 2.78 to 3.12 Å [BiSe₆ octahedron, uneven bonds, angles 84 to 94°]. Bi2 has 6 Se at 2.78 to 3.19 Å [BiSe₆ octahedron, uneven bonds, angles 81 to 97°]. Se1 has 4 Bi (1 at 2.87, 2 at 2.94 and 1 at 3.04 Å) and 1 Cs at 3.66 Å. Se2 and Se4 have 3 Bi at 2.78 to 2.95 Å and 2 Cs at 3.75 to 3.90 Å. Se3 has 2 Bi at 2.78 Å (97° apart) and 3 Cs (1 at 3.66 and 2 at 3.85 Å). Se5 has 6 Bi at 2.96 to 3.19 Å.", "Formation energy: −0.595 eV per atom, from bcc Cs (space group Im-3m), rhombohedral Bi (space group R-3m) and trigonal Se (space group P3_121).", "Magnetism: no moments survive from a start with parallel spins.", "Band gap (MS2): 1.12 eV, indirect, from a point near k = (0, 0.17, 0.28) to the zone-boundary point k = (0, 0, 0.5). At their nearest, the two edges' k-points lie 0.28 Å⁻¹ apart. The least direct gap is 1.27 eV, at the zone-boundary point k = (0.5, 0, 0.5). Spin–orbit coupling, which is left out, may narrow or close this gap. In our tests on 266 insulators with bismuth, pooled over methods from PBE and r²SCAN to hybrids and G₀W₀, it took 0.45 eV off the gap in the median, and up to 1.7. Here k is in the reciprocal axes of the conventional cell."]}, "run_times": {"this_calculation": ["The learned potential PET-MAD, first guess at the structure, which DFT may not use (36 atoms): 13 s on 4 vCPUs (AMD EPYC).", "VASP, MS2 single point, 2 runs (36 atoms): 10 min (20 k-points) and 13 min (6 k-points, spin-polarised, light settings) on 16 vCPUs (AMD EPYC).", "The learned potential PET-OMat, finite-difference Hessian to precondition DFT's relaxation (36 atoms): 13 s on 4 vCPUs (AMD EPYC).", "VASP, MS2 relaxation (36 atoms, 6 k-points, 4 steps): 53 min on 16 vCPUs (AMD EPYC).", "VASP, MS2 single point with band energies (36 atoms, 10 k-points, bands at 114 k-points): 98 min on 16 vCPUs (AMD EPYC).", "Together these used 46 vCPU-hours."]}}